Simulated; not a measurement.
{"film": "amorphous SiO₂ of low density", "guest": "Tl", "charge": "+1", "method": "Plane-wave PAW DFT in our DFT code, at Γ, in fixed periodic cells with one added atom of the guest. Many starts were proposed by a learned potential, and r²SCAN found every structure here, with a cutoff of 330 eV, coarse grids and a held total spin. Energies are single points at those structures, with a free spin and the program's search for lower electronic states, in r²SCAN, r²SCAN+rVV10 and PBEsol at 570 eV, and in HSE06 and DD-PBE0 at 510 eV. (The cutoffs are smooth, and the program's warnings quote their upper ends, 10% higher.) Another method may prefer another site, spin or path than r²SCAN's. DD-PBE0 is PBE0 with 1/ε∞ of exact exchange, here 0.51. A full shell with a wide gap was tested for a magnetic state only in r²SCAN. There is no spin–orbit coupling, and no thermal or zero-point term. A cell's highest filled and lowest empty Kohn–Sham levels are given where they lie at the guest, shifted for its images, which can put them outside the gap.", "cells": "The film is modelled by 5 periodic cells, with no surface, which were chosen from 12 for a low energy and a wide gap. Each was built from chosen groups, with no dangling bond, by Wooten, Winer and Weaire's bond switching on our own rough springs, at a chosen 1.8 g/cm³, so its chemistry is assumed, and a deposited film has more defects. The learned potential PET-MAD-S 1.6 then relaxed each, with or without a brief anneal, and kept whichever of 60 or more local disturbances lowered it, and r²SCAN+rVV10 relaxed it to zero stress. This record uses 2 of them.", "check_against_measurements": "This film and charge haven't been checked. In the method's main check, which it missed, singly charged ions' barriers in SiO₂ and As₂Se₃ were about a quarter too low. Six looser comparisons were from 56% too low to 31% too high, and four disputed or doubtful measurements were missed by factors of 2 to 9.", "known_errors": "Cells' barriers scatter by a median 21% of their mean. A missed chain leaves a barrier too high, and a missed site too low. Searched twice as hard from another seed, 11 barriers under 2.8 eV moved by a mean of 7% (37% at worst). Higher ones are usually too high: 11 moved by a mean of 12% (39% at worst), mostly downwards. The RPA, at r²SCAN's structures, differed from 113 full shells' barriers by a mean of 4%, and VASP's r²SCAN from 14 barriers by 1%. In cells four times as large, 9 barriers at charge +1 moved by a mean of 1.4%, and 3 other saddles weren't found again. Real films have rarer and deeper traps, and other defects, than a few small cells do.", "film_alone": {"atoms_in_a_cell": {"Si": 36, "O": 72}, "density_g_per_cm3": 1.97, "r²SCAN_permittivity_at_Γ_as_a_median_of_three_cells": {"static": 3.31, "optical": 1.98}, "gap_at_Γ_eV": {"r²SCAN": 6.48, "r²SCAN+rVV10": 6.36, "PBEsol": 5.73, "HSE06": 7.53, "DD-PBE0": 10.99}}, "definitions": "A cell's barrier is the highest top on the lowest chain of hops found that takes the guest from its lowest site to a site at least 10 Å away, and counts from the lowest site. The search, in r²SCAN, pulled the guest from the low sites in many directions, ran elastic bands between some of them, converged the saddles that mattered, and relaxed to both sides of each. The other methods were run only at the first site and r²SCAN's one or two highest tops, so they can miss their own highest. It's that atom's own barrier, with no field and no other defect. The charge is the whole cell's, and the barrier has no correction for its images. The film's strain energy is that of its atoms as they stand, with the guest taken away, over the untouched film. Its lasting change compares the last site with the first, each emptied and relaxed. Two of the film's atoms count as bonded up to 0.33 Å over their covalent radii's sum, unless both are Si, Ge, B or P and they share two or more N, O or C neighbours. A bond is listed as broken or made only if their distance also changes by over 0.5 Å, and a metal's contacts with metals, Si or Ge aren't listed.", "this_charge's_mean_energy_over_the_stablest_at_mid-gap_eV": {"r²SCAN": 0.0, "HSE06": 0.0}, "mean_barrier_eV": {"r²SCAN": 0.35, "r²SCAN+rVV10": 0.37, "PBEsol": 0.33, "HSE06": 0.3, "DD-PBE0": 0.33}, "methods_spread_percent_of_r²SCAN's": 20, "methods_agree_on_the_cells'_order": true, "rates": {"about": "log₁₀ of the rate a second of such a move, from each method's mean barrier, with an assumed prefactor of 10¹³ a second, no field, and the film and the charge unchanged. An error of 0.2 eV is 1.5 powers of ten at 400 °C.", "100 °C": {"r²SCAN": 8.3, "r²SCAN+rVV10": 8.0, "PBEsol": 8.5, "HSE06": 8.9, "DD-PBE0": 8.5, "r²SCAN's_slowest_and_fastest_cells": [8.2, 8.5]}, "400 °C": {"r²SCAN": 10.4, "r²SCAN+rVV10": 10.2, "PBEsol": 10.5, "HSE06": 10.8, "DD-PBE0": 10.5, "r²SCAN's_slowest_and_fastest_cells": [10.3, 10.5]}}, "by_cell": {"cell 1": {"search": "179 pulls and 4 bands met 24 sites and 12 converged saddles, in 4,028 force calls, of which the last 3,553 gained little or nothing.", "barrier_eV": {"r²SCAN": 0.36, "r²SCAN+rVV10": 0.35, "PBEsol": 0.36, "HSE06": 0.36, "DD-PBE0": 0.39}, "r²SCAN": {"lowest_site": {"film's_bonds_changed": "none", "neighbours_Å": "none (the nearest is O at 2.85)", "guest's_Bader_charge_e": 0.9, "cell's_moment_μB": 0, "lowest_empty_level": {"over_the_film's_valence_edge_eV": 4.66, "share_on_the_guest": 0.71}, "film's_strain_energy_eV": 0.23, "atoms_within_3.6_Å_of_the_guest_xyz": "O 1.68 -2.25 0.45; O -1.95 -1.70 1.30; O 1.42 0.71 -2.43; O 1.25 -1.73 -2.03; O -2.04 -2.62 -1.05; Si 2.04 -2.75 -1.05"}, "highest_top": {"distance_from_the_lowest_site_Å": 8.2, "film's_bonds_changed_since_then": "none", "neighbours_Å": "none (the nearest is O at 2.93)", "guest's_Bader_charge_e": 0.91, "cell's_moment_μB": 0, "lowest_empty_level": {"over_the_film's_valence_edge_eV": 4.34, "share_on_the_guest": 0.7}, "film's_strain_energy_eV": 0.23, "atoms_within_3.6_Å_of_the_guest_xyz": "O 1.74 -2.30 0.50; O 2.97 -0.36 -0.63; O 2.55 1.34 1.28; O 2.14 2.01 -1.18; Si 3.14 1.18 -0.23; O 1.07 -1.40 2.92"}, "hops": [{"top_eV": 0.24, "neighbours_at_the_top_Å": "none (the nearest is O at 2.99)", "next_site_eV": 0.13, "neighbours_there_Å": "none (the nearest is O at 2.95)", "guest_moves_Å": 4.8, "film's_largest_move_Å": 0.1, "lesser_sites_passed": 2}, {"top_eV": 0.28, "neighbours_at_the_top_Å": "none (the nearest is O at 2.77)", "next_site_eV": 0.24, "neighbours_there_Å": "none (the nearest is O at 2.89)", "guest_moves_Å": 2.8, "film's_largest_move_Å": 0.1}, {"top_eV": 0.3, "top_is": "a site with next to no barrier beside it", "neighbours_at_the_top_Å": "none (the nearest is O at 2.83)", "next_site_eV": 0.13, "neighbours_there_Å": "none (the nearest is O at 2.79)", "guest_moves_Å": 3.8, "film's_largest_move_Å": 0.1, "lesser_sites_passed": 1}, {"top_eV": 0.36, "neighbours_at_the_top_Å": "none (the nearest is O at 2.93)", "next_site_eV": 0.2, "neighbours_there_Å": "none (the nearest is O at 2.77)", "guest_moves_Å": 5.6, "film's_largest_move_Å": 0.2}], "film's_bonds_changed_at_the_end": "none", "lasting_change_in_the_film_eV": 0.0}}, "cell 2": {"search": "199 pulls and 5 bands met 24 sites and 9 converged saddles, in 4,179 force calls, of which the last 3,562 gained little or nothing.", "barrier_eV": {"r²SCAN": 0.34, "r²SCAN+rVV10": 0.39, "PBEsol": 0.31, "HSE06": 0.25, "DD-PBE0": 0.27}, "r²SCAN": {"lowest_site": {"film's_bonds_changed": "none", "neighbours_Å": "none (the nearest is O at 2.87)", "guest's_Bader_charge_e": 0.9, "cell's_moment_μB": 0, "lowest_empty_level": {"over_the_film's_valence_edge_eV": 4.64, "share_on_the_guest": 0.68}, "film's_strain_energy_eV": 0.23, "atoms_within_3.6_Å_of_the_guest_xyz": "O -1.09 2.62 -0.40; O -2.39 1.13 1.18; O 2.60 1.42 -0.16; O -0.91 -2.46 -1.77; O 1.67 -2.65 -1.11; O 2.15 1.06 2.32"}, "highest_top": {"distance_from_the_lowest_site_Å": 7.1, "film's_bonds_changed_since_then": "none", "neighbours_Å": "O 2.70", "guest's_Bader_charge_e": 0.92, "cell's_moment_μB": 0, "lowest_empty_level": {"over_the_film's_valence_edge_eV": 3.96, "share_on_the_guest": 0.79}, "film's_strain_energy_eV": 0.23, "atoms_within_3.6_Å_of_the_guest_xyz": "O 1.87 1.71 -0.94; O 2.92 -0.67 -0.82; Si 3.05 0.77 -1.56; O 0.01 3.47 -0.97"}, "hops": [{"top_eV": 0.3, "neighbours_at_the_top_Å": "none (the nearest is O at 2.80)", "next_site_eV": 0.17, "neighbours_there_Å": "none (the nearest is O at 2.79)", "guest_moves_Å": 5.5, "film's_largest_move_Å": 0.1, "lesser_sites_passed": 1}, {"top_eV": 0.34, "neighbours_at_the_top_Å": "O 2.70", "next_site_eV": 0.0, "neighbours_there_Å": "none (the nearest is O at 2.87)", "guest_moves_Å": 8.7, "film's_largest_move_Å": 0.1, "lesser_sites_passed": 3}], "film's_bonds_changed_at_the_end": "none", "lasting_change_in_the_film_eV": 0.0}}}, "run_times": ["further relaxations at one charge, in r²SCAN at the searches' cutoff, in our DFT code, 2 runs (109 atoms): 38 to 47 s each on one H100.", "a stretch of the search for hops, in r²SCAN at the searches' cutoff, in our DFT code, 2 runs (109 atoms): 372 to 392 s each on one H100.", "single points in r²SCAN, with the search for lower states, in our DFT code, 5 runs (108 to 109 atoms): 145 to 359 s each on 8 vCPUs (AMD EPYC 9755).", "single points in r²SCAN, then r²SCAN+rVV10, then PBEsol, with the search for lower states, in our DFT code, 6 runs (109 atoms): 74 to 106 s each on 8 vCPUs (AMD EPYC 9755).", "single points in HSE06, then DD-PBE0, with the search for lower states, in our DFT code, 6 runs (109 atoms): 15 to 28 s each on one H100.", "relaxations of the film with the guest taken out, in r²SCAN at the searches' cutoff, in our DFT code, 2 runs (108 atoms): 98 to 101 s each on 4 vCPUs (AMD EPYC 9755)."]}